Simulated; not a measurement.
{"formula": "Mg2AgAuAs2", "space_group": "Pm", "property": "relaxed structure and formation energy", "method": {"name": "r²SCAN", "program": "dft", "known_error": "On compounds other than oxides and halides in our tests, it missed measured formation enthalpies by 0.06 eV per atom and volumes by 1.6% on average. Its competing phases and elements may have used any of our builds. Put on one zero, their energies agreed within 0.13 meV per atom in nine of ten, but about one magnetic run in fifty ended in another state."}, "notes": ["A learned potential took the relaxation's first steps, and DFT finished it. No distortion of lower symmetry was looked for, except any that an order of spins or orbitals brings, so the crystal may be unstable against one.", "The values with spin–orbit coupling rest on a further run, with no atom moved. All the others leave it out.", "The hull is built from a list of measured and predicted phases of these elements, in the same method. Most of those were relaxed by a learned potential and then loosely by DFT, which in a few left the potential's cell as it was.", "In our tests the cohesive energies of 22 transition metals missed by 0.4 eV per atom on average, and a compound carries its elements' errors in proportion.", "A label such as Mg1 counts that element's sites, in the structure's order.", "Our list of phases has no other structure of this formula, so none was compared."], "caution": "Some of these results are doubtful; see the notes after them.", "structure": {"cell": {"a": 7.615, "b": 4.412, "c": 14.589, "beta": 100.21}, "sites": [["Mg", "1a", 0, 0, 0], ["Mg", "1a", 0.2472, 0, 0.7512], ["Mg", "1a", 0.4955, 0, 0.4989], ["Mg", "1a", 0.7488, 0, 0.2509], ["Mg", "1b", 0.0053, 0.5, 0.5034], ["Mg", "1b", 0.2516, 0.5, 0.253], ["Mg", "1b", 0.5012, 0.5, 0.9991], ["Mg", "1b", 0.7549, 0.5, 0.7521], ["Ag", "1a", 0.063, 0, 0.1888], ["Ag", "1a", 0.5629, 0, 0.6884], ["Ag", "1a", 0.8134, 0, 0.4396], ["Ag", "1b", 0.5621, 0.5, 0.188], ["Au", "1a", 0.3134, 0, 0.9386], ["Au", "1b", 0.0646, 0.5, 0.6895], ["Au", "1b", 0.3129, 0.5, 0.439], ["Au", "1b", 0.8142, 0.5, 0.9387], ["As", "1a", 0.123, 0, 0.376], ["As", "1a", 0.3755, 0, 0.1275], ["As", "1a", 0.6256, 0, 0.8752], ["As", "1a", 0.8737, 0, 0.6261], ["As", "1b", 0.127, 0.5, 0.8769], ["As", "1b", 0.3795, 0.5, 0.6278], ["As", "1b", 0.6291, 0.5, 0.3764], ["As", "1b", 0.8765, 0.5, 0.1278]], "relaxed_in": "r²SCAN", "before_relaxation": {"source": "a calculated one from the Open Quantum Materials Database", "space_group": "Pm", "cell": {"a": 7.689, "b": 4.446, "c": 14.726, "beta": 100.11}, "sites": [["Mg", "1a", 0, 0, 0], ["Mg", "1a", 0.2475, 0, 0.751], ["Mg", "1a", 0.4969, 0, 0.4996], ["Mg", "1a", 0.7503, 0, 0.251], ["Mg", "1b", 0.0044, 0.5, 0.5024], ["Mg", "1b", 0.2516, 0.5, 0.2528], ["Mg", "1b", 0.5008, 0.5, 0.9998], ["Mg", "1b", 0.7541, 0.5, 0.7519], ["Ag", "1a", 0.0635, 0, 0.1885], ["Ag", "1a", 0.563, 0, 0.6886], ["Ag", "1a", 0.8133, 0, 0.4389], ["Ag", "1b", 0.563, 0.5, 0.1884], ["Au", "1a", 0.313, 0, 0.9383], ["Au", "1b", 0.0637, 0.5, 0.6888], ["Au", "1b", 0.3132, 0.5, 0.4388], ["Au", "1b", 0.8135, 0.5, 0.9384], ["As", "1a", 0.1232, 0, 0.3755], ["As", "1a", 0.3757, 0, 0.1271], ["As", "1a", 0.625, 0, 0.875], ["As", "1a", 0.8731, 0, 0.6255], ["As", "1b", 0.1262, 0.5, 0.8762], ["As", "1b", 0.379, 0.5, 0.6276], ["As", "1b", 0.6289, 0.5, 0.3762], ["As", "1b", 0.8768, 0.5, 0.1273]]}}, "values": {"formation_energy_eV_per_atom": -0.348, "energy_above_hull_meV_per_atom": 126, "cohesive_energy_eV_per_atom": 2.92, "band_gap_eV": 0.0, "states_at_fermi_level_per_eV_per_atom": 0.05, "unenhanced_sommerfeld_coefficient_mJ_per_K2_per_mol_of_atoms": 0.12, "density_g_per_cm3": 6.93, "volume_Å3_per_atom": 20.1, "magnetic_order": "none", "formation_energy_with_spin_orbit_eV_per_atom": -0.357, "band_gap_with_spin_orbit_eV": 0.0, "states_at_fermi_level_with_spin_orbit_per_eV_per_atom": 0.05, "dimensions_of_bonding": 3, "is_polar": true, "nearest_neighbours_Å": {"Mg–Au": 2.67, "Ag–As": 2.68, "Au–As": 2.69, "Mg–Ag": 2.7}, "neighbours": {"Mg1, Mg2 and Mg7": "3 Au at 2.68 to 2.69 Å, 1 Ag at 2.71 to 2.72 Å and 6 As at 3.08 to 3.15 Å", "Mg3, Mg5 and Mg8": "2 Au at 2.67 to 2.68 Å, 2 Ag at 2.71 to 2.72 Å and 6 As at 3.07 to 3.14 Å", "Mg4": "4 Ag (2 at 2.70 and 2 at 2.71 Å) and 6 As (1 at 3.08, 3 at 3.10 and 2 at 3.11 Å)", "Mg6": "1 Au at 2.67 Å, 3 Ag (1 at 2.70 and 2 at 2.71 Å) and 6 As (4 at 3.11 and 2 at 3.12 Å)", "Ag1, Ag2, Ag3 and Ag4": "4 As at 2.68 to 2.70 Å and 4 Mg at 2.70 to 2.72 Å [AgAs₄ tetrahedron]", "Au1, Au2, Au3 and Au4": "4 Mg at 2.67 to 2.69 Å and 4 As at 2.69 to 2.72 Å [AuAs₄ tetrahedron]", "As1, As4 and As6": "2 Ag at 2.68 to 2.69 Å, 2 Au at 2.71 Å and 6 Mg at 3.07 to 3.14 Å", "As2, As7 and As8": "3 Ag at 2.69 to 2.70 Å, 1 Au at 2.71 to 2.72 Å and 6 Mg at 3.08 to 3.15 Å", "As3": "1 Ag at 2.68 Å, 3 Au at 2.70 Å and 6 Mg (1 at 3.10, 4 at 3.11 and 1 at 3.12 Å)", "As5": "4 Au at 2.69 Å and 6 Mg (2 at 3.08 and 4 at 3.11 Å)"}, "lowest_mixture_of_other_formulas": [{"formula": "Mg3As2", "space_group": "Ia-3", "share_of_atoms": 0.472, "formation_energy_eV_per_atom": -0.794, "structure_is_from": "the Materials Project"}, {"formula": "Ag4Au3", "space_group": "Immm", "share_of_atoms": 0.292, "formation_energy_eV_per_atom": -0.074, "structure_is_from": "Alexandria"}, {"formula": "MgAs4", "space_group": "P4_12_12", "share_of_atoms": 0.181, "formation_energy_eV_per_atom": -0.305, "structure_is_from": "the Materials Project"}, {"formula": "MgAu3", "space_group": "Cmcm", "share_of_atoms": 0.056, "formation_energy_eV_per_atom": -0.408, "structure_is_from": "the Materials Project"}], "energy_above_that_mixture_meV_per_atom": 126}, "notes_on_the_results": {"notes": ["The states at the Fermi level are averaged over about 0.1 eV. Its bands overlap so little that this average may be what gives it most of them, so they and the Sommerfeld coefficient are only rough.", "Through its 6 As, each Mg shares faces with 1 to 4 Ag and 0 to 3 Au, edges with 12 Mg, and corners with 6 Mg (Mg–As–Mg 178 to 180°), 2 to 8 Ag and 4 to 10 Au. Through its 4 As, each Ag shares faces with 4 Mg, and corners with 12 Mg, 3 to 8 Ag (Ag–As–Ag 110 to 111°) and 4 to 9 Au. Through its 4 As, each Au shares faces with 4 Mg, and corners with 12 Mg, 4 to 9 Ag and 3 to 8 Au (Au–As–Au 109 to 110°).", "The formation energy is relative to hcp Mg, fcc Ag, fcc Au and black As (not its usual form).", "No lower state came from starting with parallel spins.", "It has no gap, as the valence and conduction bands overlap, by at least 0.19 eV.", "With spin–orbit coupling it has no gap, as the valence and conduction bands overlap by at least 0.21 eV. Without it there is none, as they overlap by at least 0.19 eV. The two overlaps come from different k-points, so a change in them needn't all be the coupling's.", "Its bands, in r²SCAN, touch or overlap only slightly, and that functional can close a real gap."]}, "run_times": {"relaxation_and_ground_state": ["The learned potential PET-MAD, first guess at the structure, which DFT may not use (24 atoms): 14 s on 4 vCPUs (AMD EPYC).", "r²SCAN single point (24 atoms, 18 k-points, spin-polarised): 68 s on 4 vCPUs (Intel Xeon).", "r²SCAN single point, 4 runs (24 atoms): from 11 s (64 k-points, light settings) to 64 s (210 k-points) on 16 vCPUs, summing to 2.4 min.", "r²SCAN relaxation (24 atoms, 84 k-points, 4 steps): 32 s on 16 vCPUs (AMD EPYC).", "r²SCAN single point with band energies, 3 runs (24 atoms, 100 k-points): from 43 s (bands at 10 k-points) to 2.4 min (bands at 161 k-points) on 16 vCPUs (Intel Xeon), summing to 4.8 min.", "r²SCAN single point with density of states (24 atoms, 40 k-points, 320-point k-mesh for the density of states): 67 s on 16 vCPUs (AMD EPYC).", "r²SCAN+SOC single point with density of states (24 atoms, 40 k-points, 320-point k-mesh for the density of states): 4.5 min on 16 vCPUs (Intel Xeon).", "r²SCAN+SOC single point with band energies (24 atoms, 40 k-points, bands at 13 k-points): 2.1 min on 16 vCPUs (Intel Xeon).", "Together these used 4.2 vCPU-hours."]}}